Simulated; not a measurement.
{"step": "MoO2I2* + B* → MoO2I* + BI*", "face": "Mo(321)", "about": "Part of a network of reactions for the thermal atomic layer deposition of Mo on itself. The slab was cut from the crystal at rev-vdW-DF2's lattice (a = 3.149 Å), and is 8.2 Å thick, with its lowest 45% of atoms held. It has narrow (110) terraces, between close-packed steps. In rev-vdW-DF2's tests of this slab with Cl, CO and an adatom, a finer k-mesh than the energies' moved an energy of adsorption by up to 0.02 eV (0.9%), a wider cell (where the site was the same) by 0.010 eV (0.5%), and more held layers by 0.007 eV (0.4%), where the percentages are of those energies' mean size.", "method": "Plane-wave PAW DFT in our DFT code. rev-vdW-DF2 made the structures and vibrations, from starts that learned potentials proposed, and r²SCAN+rVV10, optB88-vdW and RPBE are single points on those structures. optB88-vdW is close kin to rev-vdW-DF2, so their agreement shows little, and RPBE has no dispersion, so it binds large fragments too weakly. A star marks what is adsorbed. Each fragment is alone in its cell on a clean face, where a film that grows is crowded and rough. Energies are electronic, with no zero-point energy unless they say so. The slab is Mo66, with its lowest 30 atoms held, in a cell of 1.11 nm² by 25 Å, with a dipole correction. Its k-mesh is 2×2 shifted for structures and 3×3 for energies, which are extrapolated from a Gaussian smearing of 0.2 eV. Each energy had a search for lower electronic states. rev-vdW-DF2's also tested for a magnet, and the other methods have spin only where it found one. Wavenumbers are with the slab held still, so by the reduced mass the stretch of a bond to one of its atoms is too low, by up to about half where that atom is much the lighter. Reactants and products are each at their lowest found, and apart, from runs that aren't among those timed here. For a metal complex that any cycle doses, a whole silane, H2, O2, O3 and N2O, that is only among the forms in which it lands from the gas. Atoms count as bonded within 1.22 times the sum of their covalent radii plus 0.1 Å, and hollows of different stacking aren't told apart.", "search": "The learned potential PET-MAD began 36 scans and 80 guesses with the bonds half made, and refined the lowest, which it also tried at 24 other places. Another learned potential climbed from 32 copies of the lowest tops. DFT tried 1 of the lowest paths, and a lower one may exist. Moves between sites and conformers are taken to be faster than the step. One calculator jumped between all these structures, which is the likely cause of any warning on its trajectory's energy.", "known_errors": ["Against 15 barriers of small molecules on Ru, Rh, Ir and NiAl, derived from measurements (three are those of functionals that match molecular beams, one of them RPBE), the mean absolute error was 0.41 eV (46% of the mean size) in rev-vdW-DF2, 0.50 (55%) in r²SCAN+rVV10, 0.35 (39%) in optB88-vdW and 0.16 (18%) in RPBE. On average rev-vdW-DF2 put the 7 from the gas 0.56 eV (77%) too low, the 5 splittings on the surface 0.29 eV (31%) too low and the 3 recombinations 0.28 eV (22%) too high. In rev-vdW-DF2, 29 differences between them of over 0.2 eV (0.87 on average) were 58% off, and 86% had the right sign. So rev-vdW-DF2 missed our pass mark (0.2 eV and 25%, with differences under 50% off and 85% right in sign). RPBE met it. Trends between faces are barely tested. No measured case had a halogen, a precursor or a large ligand, or was on Mo or a silicide.", "In all 26 whole reactions that were checked against tabulated enthalpies (of metal halides, carbonyls and RuO₄), all four methods put the way from the gaseous precursor to the film too far uphill, by a mean 1.6 to 1.9 eV a molecule (47% to 57% of the mean size). Their spread doesn't show this error, and how it's shared among the steps is unknown.", "A random 162 steps were searched again on PET-MAD alone, about three times as hard and from another seed. In rev-vdW-DF2 its top was over 0.1 eV lower (about 14% of a typical barrier) in 24, and that much higher in 11. Only 10 of the lower ones were converged saddles that lead to the products, and those were at most 0.5 eV lower.", "As a test of the program alone, VASP made r²SCAN+rVV10 single points on the same structures for 1099 steps of smaller fragments without spin. Its barriers differed from our DFT code's by a mean 0.004 eV (0.6% of their mean size), and by at most 0.03."], "outcome": "On the lowest proposed path DFT couldn't converge this step's saddle, so the barrier is only an estimate, which may be too high or too low. The top is no stationary point: DFT relaxed it with its reacting coordinates held where PET-MAD's path was highest, and with springs on any other bond within the adsorbate that was about to part. ", "reaction_energy_eV": {"rev-vdW-DF2": 1.33, "r²SCAN+rVV10": 1.46, "optB88-vdW": 1.29, "RPBE": 1.19, "range": "0.27 eV, 20% of their mean size (0.17 eV without RPBE)", "signs": "agree"}, "in_rev-vdW-DF2": {"apart": {"MoO2I2*": "Mo to 6 Mo; I to 1 Mo; I to 3 Mo; O to 3 Mo; O to 2 Mo", "B*": "B to 4 Mo", "MoO2I*": "Mo to 5 Mo; I to 3 Mo; O to 2 Mo; O to 3 Mo", "BI*": "B to 4 Mo; I to 2 Mo"}, "at_the_top": {"bonds_to_the_slab_Å": {"Mo1–Mo(s)": [2.5, 2.57, 2.71, 3.06, 3.45], "I2–Mo(s)": [2.82, 2.84], "I3–Mo(s)": [2.82], "O4–Mo(s)": [2.0, 2.05], "O5–Mo(s)": [2.07, 2.14, 2.21], "B6–Mo(s)": [2.13, 2.22, 2.36, 2.47]}, "own_bonds_Å": {"Mo1–I3": 2.79, "Mo1–O4": 2.2, "Mo1–O5": 2.04}, "bader_charge_e": -2.86, "bader_charges_e": {"Mo1": 0.75, "I2": -0.34, "I3": -0.43, "O4": -1.07, "O5": -1.12, "B6": -0.65}, "work_function_eV": {"clean": 4.45, "with_it": 4.57}, "d_band_centre_of_the_bonded_atoms_when_clean_eV": -0.19, "largest_move_of_a_slab_atom_Å": 0.18, "wavenumbers_cm-1": "27i 23 61 69 103 117 123 167 196 232 272 276 355 393 409 486 494 532", "structure_Å": "Mo1 0.00 0.00 0.87; I2 3.93 3.82 2.38; I3 0.94 -2.05 2.52; O4 -2.14 -0.11 1.36; O5 -0.54 1.90 0.34; B6 5.41 4.51 0.15; Mo(s) 0.35 -0.75 -1.49; Mo(s) -1.66 1.17 -1.41; Mo(s) 1.34 1.78 -0.68; Mo(s) 0.27 -3.36 0.11; Mo(s) -1.79 -1.64 0.04; Mo(s) 2.31 4.24 0.10; Mo(s) 4.35 2.28 0.07; Mo(s) -3.66 0.39 0.16; Mo(s) -0.66 3.69 -0.68; Mo(s) 4.22 4.92 -1.57; Mo(s) 6.31 2.99 -1.42; Mo(s) 7.25 5.44 -0.67"}}, "notes": ["In rev-vdW-DF2, r²SCAN+rVV10, optB88-vdW, RPBE the top lies below the reactants or the products, so the barrier is only the rise to the higher of those."], "run_times": ["a search for a fragment's poses with the learned potential PET-MAD (71 atoms): 1,011 s on 16 vCPUs (AMD EPYC).", "a search for a step's saddles with the learned potential PET-MAD (72 atoms): 2,215 s on 16 vCPUs (AMD EPYC).", "rev-vdW-DF2 search for a saddle and its ends in our DFT code, with the learned potential PET-MAD choosing the steps (72 atoms): 463 s on 16 vCPUs (AMD EPYC).", "rev-vdW-DF2 relaxation of a slab in our DFT code (66 atoms): 29 s on 16 vCPUs (AMD EPYC).", "rev-vdW-DF2 single point on a slab in our DFT code, with a search for lower electronic states, 3 runs (66 to 72 atoms): 16 to 331 s each on 16 vCPUs (AMD EPYC).", "r²SCAN+rVV10 single point on a slab in our DFT code, with a search for lower electronic states, 2 runs (66 to 72 atoms): 117 to 742 s each on 16 vCPUs (AMD EPYC, Intel Xeon).", "optB88-vdW single point on a slab in our DFT code, with a search for lower electronic states, 2 runs (66 to 72 atoms): 36 to 56 s each on 16 vCPUs (AMD EPYC).", "RPBE single point on a slab in our DFT code, with a search for lower electronic states, 2 runs (66 to 72 atoms): 34 to 57 s each on 16 vCPUs (AMD EPYC).", "searches for saddles and their ends with a learned potential, and not DFT (72 atoms): 28 s on one shared H100.", "rev-vdW-DF2 force constants of an adsorbate by finite differences in our DFT code (72 atoms): 583 s on 16 vCPUs (AMD EPYC)."]}